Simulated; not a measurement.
{"material": "amorphous B₄₈N₄₄H₈ at 2.924 g/cm³", "nominal_atomic_percent": {"B": 48.0, "H": 8.0, "N": 44.0}, "how_its_cells_were_made": "Learned potentials (NEPs) cooled 6 melts of about 105 atoms (starting temperature 4000 K) at 8.8 to 560 K/ps, at the stated density. Of several coolings of each, the amorphous one of lowest energy was annealed by the learned potential PET-MAD. The amorphous ones were 5 from NEP89. VASP, in r²SCAN+rVV10 without spin, then relaxed each glass's atoms at 0 K. Springs hindered gas molecules from forming while it was hot. The density is an input. So fast a quench leaves far more dangling bonds than a real film has, and the composition may really crystallise or unmix.", "remarks": ["Some of these results are doubtful; see the notes after them."], "cell": "Number 5 of 5. One cell's values scatter about the glass's.", "atoms_in_the_cell": {"B": 50, "H": 8, "N": 46}, "structure": {"method": "A learned potential's quench, last relaxed in r²SCAN+rVV10 by our DFT code.", "cubic_cell_side_angstrom": 8.783, "positions_angstrom": {"B": [[8.42, 7.48, 3.61], [5.92, 1.1, 8.56], [6.64, 7.35, 7.84], [5.05, 4.1, 3.06], [5.98, 8.57, 3.56], [0.17, 7.16, 8.69], [5.63, 1.72, 2.29], [0.73, 0.87, 8.3], [6.09, 8.23, 5.56], [7.62, 5.17, 0.21], [6.85, 1.65, 6.38], [5.42, 5.9, 0.88], [4.86, 6.45, 4.17], [2.19, 8.7, 6.6], [0.21, 6.18, 2.32], [3.76, 8.62, 4.75], [1.15, 1.73, 3.61], [8.21, 0.37, 4.67], [1.17, 4.79, 2.33], [2.67, 6.35, 4.89], [5.93, 5.26, 7.04], [3.31, 2.46, 2.92], [2.09, 7.33, 3.56], [1.35, 2.4, 1.42], [7.1, 6.38, 3.55], [1.17, 6.74, 5.36], [5.95, 3.44, 0.92], [8.27, 5.54, 6.67], [8.0, 0.95, 2.26], [4.43, 2.2, 6.98], [1.32, 5.19, 8.32], [4.27, 7.29, 6.59], [3.66, 5.02, 8.03], [3.64, 8.56, 2.25], [7.56, 2.54, 4.1], [8.45, 8.21, 6.42], [1.3, 8.58, 1.67], [2.74, 2.13, 5.35], [5.11, 2.02, 4.68], [6.69, 6.41, 1.92], [8.44, 3.19, 8.28], [7.91, 3.44, 2.2], [6.8, 5.03, 4.48], [7.74, 0.2, 0.82], [0.48, 1.99, 6.13], [2.8, 7.23, 0.09], [1.64, 4.39, 5.7], [3.8, 2.21, 0.55], [2.15, 2.94, 7.73], [4.15, 4.33, 5.49]], "H": [[2.37, 4.91, 2.31], [6.37, 3.39, 5.49], [4.37, 6.53, 3.08], [8.61, 4.42, 4.0], [3.4, 5.62, 1.17], [5.6, 8.51, 1.48], [7.78, 3.43, 6.46], [3.73, 8.7, 7.86]], "N": [[7.59, 8.78, 3.36], [5.18, 0.16, 2.31], [0.92, 7.46, 2.67], [2.89, 2.44, 1.58], [6.65, 8.65, 8.78], [5.68, 1.64, 7.29], [8.03, 6.29, 1.15], [0.79, 0.53, 6.91], [7.35, 3.67, 0.66], [7.72, 3.99, 3.75], [0.82, 1.17, 2.28], [2.74, 8.34, 1.14], [0.62, 3.55, 2.05], [3.9, 6.05, 0.38], [7.31, 0.28, 5.89], [6.33, 5.8, 8.38], [0.93, 2.28, 8.71], [2.41, 4.34, 8.14], [6.09, 7.29, 4.28], [2.81, 4.87, 5.12], [5.62, 7.57, 6.79], [0.19, 7.79, 5.05], [6.47, 2.44, 5.14], [0.33, 8.56, 0.42], [3.2, 7.9, 7.5], [2.88, 0.65, 5.67], [4.13, 2.72, 5.63], [3.02, 8.43, 3.49], [0.08, 1.73, 4.64], [6.97, 5.08, 6.07], [1.48, 6.52, 8.69], [3.42, 2.17, 7.98], [4.78, 2.57, 3.24], [8.12, 7.09, 7.37], [5.3, 4.46, 1.69], [0.64, 5.43, 5.76], [2.37, 2.32, 3.93], [8.04, 2.54, 6.92], [5.16, 4.86, 4.32], [5.15, 0.49, 4.69], [3.91, 7.09, 5.2], [7.17, 2.12, 2.65], [5.34, 2.07, 0.82], [4.56, 4.88, 6.91], [8.73, 4.71, 8.02], [1.67, 2.9, 6.24]]}}, "density": {"method": "It's an input.", "g_per_cm3": 2.92}, "pressure": {"method": "The static pressure at that density, in r²SCAN+rVV10 by our DFT code.", "known_error": "It was within 1.5 GPa of VASP's in 19 films. It depends on the quench, and isn't a prediction of a deposited film's stress.", "caution": "Some of these results are doubtful; see the notes after them.", "gpa": 11.1, "notes_on_the_results": {"caution": ["At this density the quenched network is strongly compressed, so the values below aren't those of a film that is free of stress."]}}, "thermal_conductivity": {"method": "Calculated by the harmonic theory of Allen and Feldman, in r²SCAN+rVV10 without spin, by our plane-wave PAW DFT code. That relaxed the cell's atoms again at its volume, to 0.003 eV/Å, and found its force constants by perturbation theory, at 500 eV and the k-point (¼, ¼, ¼). They were interpolated to 4×4×4 wavevectors, with the long-ranged forces of the Born charges. A mode's diffusivity sums its couplings to the others by the heat flux, and we gave that sum's delta function a Gaussian's standard deviation of 2.6 meV, which is four spacings of the lower half of the modes. The modes have Bose–Einstein statistics, and the structure is frozen at every temperature. Anharmonicity, the long free paths of sound waves, any electrons' heat and a film's interfaces are left out.", "known_error": "It failed its check, and can read far too low. For 17 films of silicon nitride, silicon and carbon at room temperature, it gave a median 0.7 of the measured value, and 0.4 to 1.0 for eight in ten. It told them apart no better than one constant does. Hydrogenated silicon came out at a third of the measured value, and a bulk diamond-like carbon at under a tenth. Three carbon films read 0.8 to 1.5 at room temperature, and 0.4 to 0.9 at 100 K.", "cautions": ["Some of these results are doubtful; see the notes after them."], "at_300_k_w_per_m_k": 2.03, "along_x_y_and_z_at_300_k_w_per_m_k": [2.3, 1.7, 2.09], "by_temperature_w_per_m_k": {"100 K": 0.457, "150 K": 0.872, "200 K": 1.3, "250 K": 1.69, "300 K": 2.03, "400 K": 2.54, "500 K": 2.88, "600 K": 3.1}, "notes_on_the_results": {"cautions": ["In this cell, halving or doubling the Gaussian changes the value at 300 K by 11%.", "In this cell, halving or doubling the Gaussian changes the value at 100 K by 36%."]}}, "dielectric_response": {"method": "Perturbation theory in r²SCAN+rVV10 by our DFT code, on a shifted 2×2×2 mesh, with the ions' part from the harmonic modes at Γ. One soft mode can dominate that part in a cell.", "known_error": "These weren't checked against measurements, and defect levels in a quenched cell's gap can inflate them. In 16 cells the electronic constant was a median 7% above that of a method in VASP, and the static one 11%.", "electronic_dielectric_constant": 5.02, "static_dielectric_constant": 8.17, "mean_born_charges_e": {"B": 1.86, "H": 0.25, "N": -2.06}}, "notes_on_the_results": {"remarks": ["1 of the 6 melts ended with crystallites or stacked layers, and is left out."]}, "run_times": ["r²SCAN+rVV10 relaxation, perturbation theory with a field and Allen–Feldman sums in our DFT code (104 atoms): 378 s on 16 vCPUs (AMD EPYC)."]}